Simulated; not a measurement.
{"formula": "Ba2Pt2In3Sn", "space_group": "Cm", "property": "plasma frequency and Fermi velocity", "method": {"name": "r²SCAN", "program": "The DFT code and BoltzTraP2 26.3.1", "known_error": "In our tests on 28 metals, its plasma frequencies missed the measured ones by 13% in the median and were mostly too high, most of all in the magnets Fe and FeSn, at 1.7 and 2.6 times the measured."}, "notes": ["BoltzTraP2 interpolated the bands from 706 irreducible k-points. The sums over the Fermi surface are at 300 K, without spin–orbit coupling. The plasma frequency is Drude's, unscreened. All electrons are taken to have one mean free path λ, which isn't calculated. Correlations that make electrons heavier are left out."], "structure": {"cell": {"a": 12.3, "b": 4.498, "c": 7.901, "beta": 89.92}, "sites": [["Ba", "2a", 0, 0, 0], ["Ba", "2a", 0.1015, 0, 0.5028], ["Pt", "2a", 0.2734, 0, 0.9956], ["Pt", "2a", 0.8254, 0, 0.5025], ["In", "2a", 0.3825, 0, 0.305], ["In", "2a", 0.3871, 0, 0.692], ["In", "2a", 0.7161, 0, 0.194], ["Sn", "2a", 0.718, 0, 0.8084]], "relaxed_in": "r²SCAN", "starting_structure": "a calculated one from the Open Quantum Materials Database"}, "values": {"plasma_frequency_eV": 3.57, "rms_fermi_velocity_1e5_m_per_s": 5.02, "resistivity_times_mean_free_path_1e-16_ohm_m2": 20.7, "lowest_plasma_frequency_eV": 3.07, "highest_plasma_frequency_eV": 4.09, "resistivity_times_mean_free_path_along_best_axis_1e-16_ohm_m2": 16.3, "resistivity_times_mean_free_path_along_worst_axis_1e-16_ohm_m2": 26.3}, "ground_state": {"method": "r²SCAN", "program": "dft", "energy_above_hull_meV_per_atom": 14, "magnetic_order": "none"}, "notes_on_the_results": {"notes": ["The plasma frequency is 4.09 eV along b, 3.48 at 4° from the normal to the ab plane and 3.07 at 4° from a, with a root mean square of 3.57. On their own k-mesh, these sums have 0.53 states per eV and atom at the Fermi level.", "The resistivity times λ is 16.3 × 10⁻¹⁶ Ω m² along b, 21.9 at 6° from the normal to the ab plane and 26.3 at 6° from a, with a harmonic mean of 20.7."]}, "run_times": {"this_property": ["r²SCAN single point with band energies, 5 runs (8 atoms, 225 k-points): from 16 s (bands at 112 k-points) to 39 s (bands at 706 k-points) on 16 vCPUs (AMD EPYC), summing to 2.4 min.", "BoltzTraP2, band interpolation and Boltzmann transport, 3 runs (8 atoms): from 3 s (5 bands, 112 irreducible k-points) to 5 s (6 bands, 706 irreducible k-points) on 4 vCPUs (AMD EPYC), summing to 12 s.", "Together these used 39 vCPU-minutes."]}}